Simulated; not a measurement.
{"formula": "ZrTi5Co4", "space_group": "P4/mmm", "property": "magnetic moments under pressure", "method": {"name": "r²SCAN, from cells of slightly less and more volume with the shape and atoms relaxed, at 0 K", "program": "dft", "known_error": "In our tests of r²SCAN on three strongly magnetic metals, the net moment's fall with pressure was within 12% of the measured one in two of them, but three times too small in YFe₂, and in 29 crystals whose d ln m/d ln V was 1 or more, another meta-GGA found no magnetic order in half, and typically differed by a factor of two in the rest."}, "notes": ["The remaining notes are on the crystal's structure and ground state.", "r²SCAN puts the magnetic metals Cr, Fe and Co too low in energy beside many of their compounds, so one that has been made can seem unstable, most of all where that element is among its competing phases.", "r²SCAN can give a metal moments that are too large, or that the real one lacks, and can choose the wrong order."], "caution": "The crystal's structure or ground state is in some doubt; see the notes after the results.", "structure": {"cell": {"a": 3.006, "c": 16.189}, "sites": [["Zr", "1a", 0, 0, 0], ["Ti", "1d", 0.5, 0.5, 0.5], ["Ti", "2h", 0.5, 0.5, 0.1326], ["Ti", "2h", 0.5, 0.5, 0.3162], ["Co", "2g", 0, 0, 0.2249], ["Co", "2g", 0, 0, 0.4081]], "relaxed_in": "r²SCAN", "starting_structure": "a calculated one from the Alexandria database"}, "values": {"log_moment_slope_with_log_volume": 1.86, "hydrostatic_bulk_modulus_GPa": 138}, "ground_state": {"method": "r²SCAN", "program": "dft", "energy_above_hull_meV_per_atom": 28, "magnetic_order": "ferromagnetic", "kind_of_order_is_decided_in_this_method": false}, "notes_on_the_results": {"notes": ["With 2% less and more volume (steps of 0.02 in ln V), and the shape and atoms relaxed, in the same magnetic order, the pressure changes by +2.87 and −2.65 GPa, which is a bulk modulus of 138 GPa. Each 1% of volume changes a by 0.29% and c by 0.42%.", "The integral of the spin density's size, which is 0.79 μB per atom, changes by −3.73% when squeezed and by +3.71% when stretched, so d ln m/d ln V is 1.86. The net moment changes by −0.042 and +0.057 μB per formula unit.", "The remaining notes are on the crystal's structure and ground state.", "The magnetic order is undecided, since the lowest states are too close to rank with confidence."]}, "run_times": {"this_property": ["r²SCAN relaxation in a fixed cell, 5 runs (10 atoms, 576 k-points, spin-polarised): from 15 s (2 steps) to 63 s (4 steps) on 16 vCPUs, summing to 2.8 min."]}}